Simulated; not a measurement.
{"material": "Ag(001) on IrO₂(100) (rutile structure)", "family": "metal films on metallic oxides", "design": {"metal": "Ag(001)", "substrate": "IrO2(100)"}, "interface": "Ag(001) on IrO₂(100) (rutile structure)", "metal_structure": "fcc", "model": "A clean film on a clean face, at 0 K. It is strained to a common cell with at least six of its atoms to a layer, and never to a smaller one or a multiple of that, even where the two lattices match, so it usually meets the face at many different sites. The work of adhesion is the work to part them, or twice the metal's surface energy if that is less. The contact angle follows from it by the Young–Dupré equation.", "method": "r²SCAN+rVV10 with PAW at 450 eV, in the DFT code. The learned potential PET-MAD searched for the face's reconstruction and the film's placing, and DFT relaxed the lowest that it found, with the ceramic's lower half held and the film's outer layers rigid. There is no dipole correction. Each material's crystal and surface energy, and an insulator's band edges, were calculated once beforehand, and aren't among this design's timed runs.", "check_against_measurements": {"summary": "No measurement of wetting was found for these crystals, so the values are unchecked. On insulating oxides and halides, the same method's changes were 0.73 J/m² off, against 0.84 for predicting none.", "properties": {}}, "known_limit": "There is no Hubbard U, and no spin unless the metal is a magnet, so the oxide's metal ions at the cut face may be poorly described.", "work_of_adhesion_J_per_m2": 1.65, "work_to_part_J_per_m2": 1.65, "work_to_part_before_sides_relax_J_per_m2": 1.98, "work_to_part_by_PET_MAD_J_per_m2": 0.92, "given_back_as_sides_relax_J_per_m2": {"film": 0.11, "ceramic": 0.22}, "contact_angle_degrees": 74, "metal_surface_energy_J_per_m2": 1.29, "ceramic_surface_energy_mean_of_both_faces_J_per_m2": 2.69, "first_layer_above_highest_ceramic_atom_angstrom": 1.63, "first_layer_to_nearest_ceramic_atom": {"Ag–O": {"least_angstrom": 2.16, "mean_angstrom": 2.36, "film_atoms": 10, "film_atoms_near_the_least": 9, "near_means_within_angstrom": 0.35}, "Ag–Ir": {"least_angstrom": 2.74, "mean_angstrom": 2.97, "film_atoms": 10, "film_atoms_near_the_least": 8, "near_means_within_angstrom": 0.35}}, "in_the_top_angstrom_of_a_cell_of_the_bare_face": "1 O and 1 Ir", "area_angstrom2": 84.8, "film_principal_strains": [0.04, -0.0183], "angle_as_laid_between_film_shortest_in_plane_bond_and_face_shortest_repeat_degrees": 17.5, "k_mesh": [3, 3, 1], "crystals": ["IrO₂ is indexed in P42/mnm, with a = 4.473 Å, c = 3.159 Å, as DFT relaxed it. It started from the Crystallography Open Database's entry 2101854, which PET-MAD relaxed first."], "structure_relaxed_by_PET_MAD": {"cell_angstrom": [[-8.946, 0.0, 0.0], [0.0, -9.477, 0.0], [0.0, 0.0, 27.465]], "elements": ["O", "O", "O", "O", "O", "O", "Ir", "Ir", "Ir", "Ir", "Ir", "Ir", "O", "O", "O", "O", "O", "O", "O", "O", "O", "O", "O", "O", "Ir", "Ir", "Ir", "Ir", "Ir", "Ir", "O", "O", "O", "O", "O", "O", "O", "O", "O", "O", "O", "O", "Ir", "Ir", "Ir", "Ir", "Ir", "Ir", "O", "O", "O", "O", "O", "O", "O", "O", "O", "O", "O", "O", "Ir", "Ir", "Ir", "Ir", "Ir", "Ir", "O", "O", "O", "O", "O", "O", "Ag", "Ag", "Ag", "Ag", "Ag", "Ag", "Ag", "Ag", "Ag", "Ag", "Ag", "Ag", "Ag", "Ag", "Ag", "Ag", "Ag", "Ag", "Ag", "Ag", "Ag", "Ag", "Ag", "Ag", "Ag", "Ag", "Ag", "Ag", "Ag", "Ag", "Ag", "Ag", "Ag", "Ag", "Ag", "Ag", "Ag", "Ag", "Ag", "Ag"], "positions_angstrom": [[-2.95, -6.321, 5.5], [-7.423, -6.321, 5.5], [-2.95, -3.162, 5.5], [-7.423, -3.162, 5.5], [-2.95, -0.003, 5.5], [-7.423, -0.003, 5.5], [-2.269, -4.742, 6.424], [-6.742, -4.742, 6.424], [-2.269, -1.583, 6.424], [-6.742, -1.583, 6.424], [-2.269, -7.901, 6.424], [-6.742, -7.901, 6.424], [-1.324, -6.321, 7.242], [-5.797, -6.321, 7.242], [-1.324, -3.162, 7.242], [-5.797, -3.162, 7.242], [-1.324, -0.002, 7.242], [-5.797, -0.002, 7.242], [-3.548, -4.739, 7.863], [-8.022, -4.739, 7.863], [-3.548, -1.58, 7.863], [-8.022, -1.58, 7.863], [-3.548, -7.899, 7.863], [-8.022, -7.899, 7.863], [-8.946, -6.319, 8.658], [-4.473, -6.319, 8.658], [-8.946, -3.16, 8.658], [-4.473, -3.16, 8.658], [-8.946, -0.0, 8.658], [-4.473, -0.0, 8.658], [-0.856, -4.739, 9.526], [-5.329, -4.739, 9.526], [-0.856, -1.58, 9.526], [-5.329, -1.58, 9.526], [-0.856, -7.898, 9.526], [-5.329, -7.898, 9.526], [-3.124, -6.313, 10.09], [-7.59, -6.324, 10.07], [-3.12, -3.154, 10.095], [-7.591, -3.163, 10.074], [-3.12, 0.002, 10.092], [-7.588, -0.004, 10.073], [-2.222, -4.727, 10.949], [-6.698, -4.75, 10.92], [-2.215, -1.572, 10.954], [-6.692, -1.576, 10.926], [-2.229, -7.894, 10.95], [-6.695, -7.904, 10.927], [-1.358, -6.318, 11.753], [-5.813, -6.318, 11.734], [-1.328, -3.152, 11.773], [-5.834, -3.164, 11.753], [-1.335, 0.002, 11.765], [-5.791, 0.003, 11.718], [-3.513, -4.724, 12.417], [-8.005, -4.77, 12.351], [-3.497, -1.55, 12.435], [-7.973, -1.589, 12.381], [-3.511, -7.874, 12.431], [-8.008, -7.919, 12.367], [-0.009, -6.337, 13.124], [-4.442, -6.297, 13.197], [0.079, -3.185, 13.167], [-4.462, -3.129, 13.147], [0.037, -0.022, 13.161], [-4.426, 0.028, 13.236], [-0.854, -4.744, 13.975], [-5.359, -4.702, 14.032], [-0.712, -1.622, 14.113], [-5.387, -1.559, 13.956], [-0.882, -7.928, 14.029], [-5.367, -7.869, 13.971], [-8.666, -8.291, 15.884], [-6.105, -7.245, 15.935], [-3.382, -6.325, 15.763], [-9.658, -5.452, 16.014], [-7.823, -11.093, 15.691], [-5.117, -10.15, 15.963], [-2.638, -9.047, 15.416], [-7.084, -4.416, 15.601], [-4.306, -13.079, 15.885], [-10.78, -11.944, 15.838], [-10.568, -7.332, 17.86], [-7.862, -6.346, 17.888], [-5.212, -5.406, 17.883], [-2.513, -4.439, 17.882], [-9.69, -10.124, 17.818], [-6.982, -9.237, 17.859], [-4.259, -8.264, 17.85], [-8.769, -12.934, 17.799], [-6.122, -12.061, 17.828], [-3.408, -11.091, 17.913], [-8.774, -8.252, 19.928], [-6.09, -7.304, 19.928], [-3.406, -6.356, 19.928], [-9.669, -5.408, 19.928], [-7.879, -11.095, 19.928], [-5.195, -10.147, 19.928], [-2.512, -9.199, 19.928], [-6.985, -4.46, 19.928], [-4.301, -12.99, 19.928], [-10.563, -12.042, 19.928], [-10.563, -7.304, 21.965], [-7.879, -6.356, 21.965], [-5.195, -5.408, 21.965], [-2.512, -4.46, 21.965], [-9.669, -10.147, 21.965], [-6.985, -9.199, 21.965], [-4.301, -8.251, 21.965], [-8.774, -12.99, 21.965], [-6.09, -12.042, 21.965], [-3.406, -11.095, 21.965]]}, "structure_relaxed_by_DFT": {"cell_angstrom": [[-8.946, 0.0, 0.0], [0.0, -9.477, 0.0], [0.0, 0.0, 27.465]], "elements": ["O", "O", "O", "O", "O", "O", "Ir", "Ir", "Ir", "Ir", "Ir", "Ir", "O", "O", "O", "O", "O", "O", "O", "O", "O", "O", "O", "O", "Ir", "Ir", "Ir", "Ir", "Ir", "Ir", "O", "O", "O", "O", "O", "O", "O", "O", "O", "O", "O", "O", "Ir", "Ir", "Ir", "Ir", "Ir", "Ir", "O", "O", "O", "O", "O", "O", "O", "O", "O", "O", "O", "O", "Ir", "Ir", "Ir", "Ir", "Ir", "Ir", "O", "O", "O", "O", "O", "O", "Ag", "Ag", "Ag", "Ag", "Ag", "Ag", "Ag", "Ag", "Ag", "Ag", "Ag", "Ag", "Ag", "Ag", "Ag", "Ag", "Ag", "Ag", "Ag", "Ag", "Ag", "Ag", "Ag", "Ag", "Ag", "Ag", "Ag", "Ag", "Ag", "Ag", "Ag", "Ag", "Ag", "Ag", "Ag", "Ag", "Ag", "Ag", "Ag", "Ag"], "positions_angstrom": [[-2.95, -6.321, 5.5], [-7.423, -6.321, 5.5], [-2.95, -3.162, 5.5], [-7.423, -3.162, 5.5], [-2.95, -0.003, 5.5], [-7.423, -0.003, 5.5], [-2.269, -4.742, 6.424], [-6.742, -4.742, 6.424], [-2.269, -1.583, 6.424], [-6.742, -1.583, 6.424], [-2.269, -7.901, 6.424], [-6.742, -7.901, 6.424], [-1.324, -6.321, 7.242], [-5.797, -6.321, 7.242], [-1.324, -3.162, 7.242], [-5.797, -3.162, 7.242], [-1.324, -0.002, 7.242], [-5.797, -0.002, 7.242], [-3.548, -4.739, 7.863], [-8.022, -4.739, 7.863], [-3.548, -1.58, 7.863], [-8.022, -1.58, 7.863], [-3.548, -7.899, 7.863], [-8.022, -7.899, 7.863], [-8.946, -6.319, 8.658], [-4.473, -6.319, 8.658], [-8.946, -3.16, 8.658], [-4.473, -3.16, 8.658], [-8.946, -0.0, 8.658], [-4.473, -0.0, 8.658], [-0.856, -4.739, 9.526], [-5.329, -4.739, 9.526], [-0.856, -1.58, 9.526], [-5.329, -1.58, 9.526], [-0.856, -7.898, 9.526], [-5.329, -7.898, 9.526], [-3.119, -6.31, 10.098], [-7.593, -6.324, 10.085], [-3.117, -3.154, 10.104], [-7.591, -3.161, 10.088], [-3.117, 0.0, 10.098], [-7.594, -0.006, 10.088], [-2.217, -4.728, 10.941], [-6.701, -4.749, 10.92], [-2.21, -1.578, 10.941], [-6.695, -1.58, 10.922], [-2.224, -7.893, 10.933], [-6.703, -7.904, 10.925], [-1.288, -6.32, 11.684], [-5.778, -6.318, 11.68], [-1.269, -3.151, 11.704], [-5.772, -3.165, 11.682], [-1.288, 0.003, 11.7], [-5.757, 0.001, 11.663], [-3.493, -4.726, 12.412], [-7.984, -4.773, 12.368], [-3.477, -1.564, 12.416], [-7.948, -1.594, 12.393], [-3.495, -7.875, 12.399], [-8.003, -7.912, 12.368], [-0.002, -6.337, 13.141], [-4.439, -6.306, 13.157], [0.088, -3.191, 13.178], [-4.45, -3.134, 13.126], [0.036, -0.02, 13.136], [-4.434, 0.019, 13.165], [-0.943, -4.737, 13.87], [-5.37, -4.709, 13.959], [-0.734, -1.602, 14.06], [-5.417, -1.562, 13.868], [-0.929, -7.939, 13.961], [-5.432, -7.886, 13.832], [-8.657, -8.278, 15.776], [-6.134, -7.192, 15.767], [-3.371, -6.343, 15.695], [-9.642, -5.491, 15.881], [-7.831, -11.082, 15.582], [-5.144, -10.132, 15.856], [-2.61, -9.08, 15.373], [-7.14, -4.366, 15.398], [-4.334, -13.085, 15.818], [-10.789, -12.058, 15.709], [-10.567, -7.359, 17.721], [-7.859, -6.342, 17.744], [-5.227, -5.415, 17.739], [-2.513, -4.468, 17.744], [-9.697, -10.15, 17.653], [-6.992, -9.226, 17.725], [-4.275, -8.252, 17.694], [-8.772, -12.949, 17.641], [-6.144, -12.066, 17.694], [-3.405, -11.093, 17.745], [-8.779, -8.258, 19.737], [-6.095, -7.31, 19.737], [-3.411, -6.363, 19.737], [-9.673, -5.415, 19.737], [-7.884, -11.102, 19.737], [-5.2, -10.154, 19.737], [-2.516, -9.206, 19.737], [-6.99, -4.467, 19.737], [-4.306, -12.997, 19.737], [-10.568, -12.049, 19.737], [-10.568, -7.31, 21.775], [-7.884, -6.363, 21.775], [-5.2, -5.415, 21.775], [-2.516, -4.467, 21.775], [-9.673, -10.154, 21.775], [-6.99, -9.206, 21.775], [-4.306, -8.258, 21.775], [-8.779, -12.997, 21.775], [-6.095, -12.049, 21.775], [-3.411, -11.101, 21.775]]}, "run_times": ["search of a film's placings with PET-MAD (112 atoms): 79 s on 16 vCPUs (AMD EPYC).", "r²SCAN+rVV10 relaxation of a slab, 5 runs (40 to 112 atoms): 85 to 887 s each on 16 vCPUs (AMD EPYC)."]}